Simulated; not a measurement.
{"formula": "Sr2Ir3Ge5", "space_group": "Ibam", "property": "Mössbauer parameters", "of": {"nucleus": "193Ir"}, "method": {"name": "r²SCAN", "program": "dft", "known_error": "These runs use's own PAW data, which differ from the ground state's."}, "notes": ["Spin–orbit coupling is left out, which can move the gradients at and beside Ir. In our tests it moved some heavy elements' by next to nothing, and Bi's in Bi₂Se₃ by over half."], "structure": {"cell": {"a": 10.222, "b": 12.312, "c": 6.031}, "sites": [["Sr", "8j", 0.2315, 0.3663, 0], ["Ir", "4a", 0, 0, 0.25], ["Ir", "8j", 0.1053, 0.6398, 0], ["Ge", "4b", 0.5, 0, 0.25], ["Ge", "8g", 0, 0.2229, 0.25], ["Ge", "8j", 0.1604, 0.0992, 0]], "relaxed_in": "r²SCAN", "starting_structure": "a calculated one from the Alexandria database"}, "values": {"sites": {"Ir1": {"isomer_shift_mm_per_s": -0.74, "quadrupole_splitting_mm_per_s": -2.21, "Vzz_1e21_V_per_m2": -13.7, "asymmetry": 0.53, "Vzz_axis": "along a"}, "Ir2": {"isomer_shift_mm_per_s": 0.26, "quadrupole_splitting_mm_per_s": -1.62, "Vzz_1e21_V_per_m2": -9.53, "asymmetry": 0.8, "Vzz_axis": "at 53° to its shortest bond (to Ge)"}}, "mean_isomer_shift_mm_per_s": -0.07}, "ground_state": {"method": "r²SCAN", "program": "dft", "energy_above_hull_meV_per_atom": 40, "magnetic_order": "none"}, "notes_on_the_results": {"notes": ["The parameters are for atoms at rest. Velocities are for the γ ray of 73 keV. The splitting has the sign of eQVzz, for the ground level's tabulated quadrupole moment Q of +751 mb (Stone, IAEA, INDC(NDS)-0833, 2021). A site's number counts its element's sites in the structure's order.", "By Löwdin's projections in the DFT code, Ir1's d orbitals hold 8.05 electrons, and dxy + dx²−y² − (dxz + dyz)/2 − dz² is −0.11, with z along the axis of Vzz; Ir2's d orbitals hold 8.12 electrons, and dxy + dx²−y² − (dxz + dyz)/2 − dz² is +0.15, with z along the axis of Vzz. These counts move charge from anions to cations, so they compare only between sites with like neighbours, and to about 0.03 electron. A positive imbalance makes Vzz more positive, but uneven p orbitals, which aren't counted, often outweigh it.", "The isomer shift is against Ir metal, from the density at the nucleus by a straight line that is fitted to the measured shifts of 7 sites. So few sites make the known error itself unsure, and five of them are complex ions, which we calculated in salts of our own choice."]}, "run_times": {"this_property": ["r²SCAN single point with electric field gradients (20 atoms, 540 k-points): 2.3 min on 4 vCPUs (Intel Xeon).", "r²SCAN single point with electric field gradients on a coarser k-mesh as a check (20 atoms, 256 k-points): 66 s on 4 vCPUs (Intel Xeon).", "r²SCAN single point (20 atoms, 256 k-points): 41 s on 16 vCPUs (Intel Xeon).", "Together these used 25 vCPU-minutes."]}}